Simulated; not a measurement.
{"formula": "CuNb3O8", "space_group": "P2_1/c", "property": "lattice thermal conductivity", "of": {"temperature_K": 600}, "method": {"name": "the phonons' Boltzmann equation with three-phonon, four-phonon and isotope scattering, and wave-like tunnelling between branches, on forces from r²SCAN", "program": "The DFT code, phono3py 4.13 and FourPhonon 1.3, with our own scripts for the force constants", "known_error": "In our tests near 300 K, some in PBEsol, crystals that were too anharmonic for this method or had imaginary modes came out at 0.3 to 4 times the measured value."}, "notes": ["The crystal is taken as perfectly ordered, and any mixing of its elements on one kind of site, as in a solid solution, would usually lower the conductivity, and greatly if their masses differ widely.", "An element's sites are numbered in the order in which the structure lists them.", "Wavevectors q are in the reciprocal axes of the conventional cell.", "The remaining notes are on the crystal's structure and ground state.", "r²SCAN binds monovalent Cu in oxides too weakly against divalent Cu and the metal, by about 0.1 eV for each Cu atom in our test against measurement. So it makes Cu₂O unstable against CuO and Cu, though the real one is stable.", "r²SCAN puts Cu's and Ag's filled d levels too high, so such a compound's gap is typically 0.8 to 1.5 eV too narrow, and can close."], "caution": "Some of these results are doubtful; see the notes after them.", "values": {"conductivity_W_per_m_K": null}, "structure": {"cell": {"a": 7.523, "b": 5.047, "c": 15.314, "beta": 107.35}, "sites": [["Cu", "4e", 0.2409, 0.244, 0.0801], ["Nb", "4e", 0.0164, 0.7448, 0.1645], ["Nb", "4e", 0.2478, 0.7494, 0.4242], ["Nb", "4e", 0.4911, 0.2378, 0.3324], ["O", "4e", 0.0032, 0.0692, 0.0987], ["O", "4e", 0.0849, 0.581, 0.7844], ["O", "4e", 0.1475, 0.0734, 0.4527], ["O", "4e", 0.2349, 0.6025, 0.1549], ["O", "4e", 0.2782, 0.0781, 0.8452], ["O", "4e", 0.3507, 0.6028, 0.5387], ["O", "4e", 0.416, 0.0724, 0.2182], ["O", "4e", 0.4585, 0.5737, 0.8995]], "relaxed_in": "r²SCAN", "starting_structure": "a calculated one from the Materials Project"}, "ground_state": {"method": "r²SCAN", "program": "dft", "energy_above_hull_meV_per_atom": 18, "magnetic_order": "none"}, "notes_on_the_results": {"notes": ["The conductivity isn't settled, since at 600 K the calculated widths of its phonons are on average 9.1% of their frequencies, and we trust this perturbation theory only up to 8%. The fitted force constants give no imaginary phonon.", "The solution itself came to 1.50 W/(m K), as a mean over directions. That and the figures below may be far off, and count as no values. In our tests, crystals that were too anharmonic mostly came out at 0.4 to 0.9 times their measured conductivities, but CuI at 4 times. The force constants were fitted to the forces in 70 randomly displaced supercells, with Born charges found by perturbation theory with r²SCAN.", "By direction, the solution came to 1.42 W/(m K) along a, 1.79 along b and 1.37 along c, and its principal values are 1.22, 1.49 and 1.79. The lowest lies 31° from the normal to a and b.", "The heat capacity is 3.32 MJ/(m³ K). In displacements as large as classical thermal motion's, the cubic forces are 23% of the harmonic ones. The strongest bonds set that figure, which says little of a loosely held atom. Over all the modes, most of which carry little heat, the phonons' widths are on average 9.1% of their frequencies. Four-phonon collisions make 20% of the scattering of those that carry the heat.", "Half of the heat is carried by phonons below 51 cm⁻¹, and nine tenths below 263, in a spectrum that reaches 849. Half is carried by free paths of over 6.7 nm, in modes that hold 0.37% of the heat capacity. Half is carried by phonons that are faster than 2.7 km/s, and half by those that live longer than 2.3 ps. These medians follow whichever modes still carry the heat, so more scattering can raise them.", "By frequency, in steps of 50 cm⁻¹ from zero, the shares of the heat are 50, 28, 5, 4, 2, 2, 2, 1 and 1%, with 4% above 450. By branch, counted from the lowest at each wavevector, the first 6 carry 28, 24, 7, 10, 2 and 1%, and the other 138 together 27%.", "These are the 8 modes with the largest shares of the heat on this mesh of 105 wavevectors, each with its number of equivalent wavevectors, its frequency, speed and lifetime, and their joint share: branch 1 at q = (0, 0, 1/3), ×2, 22 cm⁻¹, 2.8 km/s, 18 ps, 6.2%; branch 1 at q = (0, 1/7, 0), ×2, 31 cm⁻¹, 3.1 km/s, 9.6 ps, 5.0%; branch 4 at q = (0, 1/7, 0), ×2, 61 cm⁻¹, 5.9 km/s, 2.3 ps, 4.4%; branch 2 at q = (1/5, 0, 0), ×2, 32 cm⁻¹, 3.3 km/s, 8.0 ps, 4.1%; branch 2 at q = (0, 1/7, 1/3), ×4, 38 cm⁻¹, 3.0 km/s, 4.9 ps, 3.7%; branch 2 at q = (0, 1/7, 0), ×2, 32 cm⁻¹, 3.4 km/s, 4.4 ps, 2.7%; branch 1 at q = (0, 1/7, 1/3), ×4, 36 cm⁻¹, 2.9 km/s, 3.6 ps, 2.6%; branch 2 at q = (1/5, 1/7, −1/3), ×4, 41 cm⁻¹, 3.0 km/s, 3.5 ps, 2.6%. The modes nearest Γ also stand for the longer waves that the mesh misses, so their shares, and those of the lowest frequencies, depend on the mesh. The four-phonon rates are sampled at random, so the lifetime and share of a mode that is scattered mostly that way can be far off.", "It would be 11% higher without four-phonon scattering, the same with one isotope of each element, and the same by relaxation times. Tunnelling between modes gives 63% of it, or 0.95 W/(m K), which is left out of the shares of the heat above. Our own correction for the longest sound waves, which phono3py's mesh samples poorly, gives 8% of the conductivity. In grains of 100 nm, whose walls scatter every phonon, it is 1.44 W/(m K), or 96% as much. That includes 0.95 W/(m K) of tunnelling, which was calculated again with the walls' scattering added to the modes' widths. Of the heat in those grains, tunnelling aside, half is carried below 56 cm⁻¹ and nine tenths below 285, and the lowest three branches carry 56%. With tunnelling, the conductivity within such a grain is 1.37 W/(m K) along a, 1.72 along b and 1.31 along c. Tunnelling isn't calculated again for the mean values without four-phonon scattering and with one isotope of each element, but is held at 0.95 W/(m K).", "By the fitted force constants, the lowest optical mode at Γ is 56 cm⁻¹, moving the atoms mostly along a, with 56% of its kinetic energy on Nb (20% on Nb3 and 19% on Nb2), 27% on Cu and 17% on O; and the lowest mode of the waves that double the cell, at q = (0, 0, 1/2), is 32 cm⁻¹, moving the atoms mostly along a, with 59% of its kinetic energy on Nb (20% on Nb2 and 20% on Nb3), 25% on O and 16% on Cu. Under 40 cm⁻¹ the fit can be off by tens of cm⁻¹, and can hide a weak instability. A mode can be low because its atoms are heavy, so these shares needn't show which atom is held most loosely.", "At 600 K its phonons are strongly damped. Heat then also shifts their frequencies, which is left out, and can change the value by a third or more.", "A separate calculation of its harmonic spectrum, by frozen waves, found no imaginary mode at its own wavevectors."]}, "run_times": {"this_property": ["Drawing of randomly displaced supercells: 7 s on 4 vCPUs (AMD EPYC).", "r²SCAN single point, 74 runs: from 24 s (144 atoms, 4 k-points) to 4.1 min (240 atoms, 12 k-points) on 16 vCPUs (AMD EPYC), summing to 79 min.", "r²SCAN DFPT permittivity and Born charges with their ground state (48 atoms, 48 k-points, further k-points of its own for the field's response): 6.0 min on 16 vCPUs (Intel Xeon).", "phono3py and FourPhonon, phonon Boltzmann transport with three-phonon scattering and randomly sampled four-phonon processes, after a fit of force constants to given forces (48 atoms, 105 three-phonon q-points): 24 min on 16 vCPUs (AMD EPYC).", "Together these used 29 vCPU-hours."]}}